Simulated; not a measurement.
{"formula": "AcPaNi2Si2", "space_group": "P-3m1", "property": "optical response and colour of a metal", "method": {"name": "r²SCAN", "program": "dft", "known_error": "In our tests on 21 metals, its reflectance near 633 nm missed the measured one by 4 percentage points in the median, but by 19 to 28 in copper, TiN and AuAl₂, and in an earlier test by 38 in VN."}, "notes": ["The spectrum is that of independent particles, without local fields or spin–orbit coupling. The free electrons' damping isn't calculated, but taken as 0.1 eV. The transitions between bands are smeared by 0.1 eV, and their lifetimes, which would smooth peaks and dips, are left out.", "A reflectance is a flat surface's at normal incidence, and the colour is that of its mirror reflection in daylight. They and ε are means over polarisations. The film is free-standing and has that mean ε, and the sunlight is AM1.5G. The sphere is far smaller than the wavelength, and a value for a range is a mean over photon energy. The dip is the lowest clear local minimum from 390 to 750 nm, and its place is only rough.", "Correlation, which makes the electrons of a narrow f band heavier, is left out, so the real plasma energies are probably lower. r²SCAN misplaces the f levels of Pa, so the transitions from or to them are unreliable.", "The lowest plasmon is taken as the first energy at which ε₁ rises through zero with an ε₂ under 2, or under 5 if that zero is sharp. The strongest peak of energy loss can lie far higher. Over 8 eV ε₁ often grazes zero, so the plasmon can be many eV wide, and another zero could have counted. Its energy hasn't been tested against measurement.", "The remaining notes are on the crystal's structure and ground state.", "Few compounds of Pa have been made, so a missing competing phase is likelier than usual.", "DFT can miss strong correlation in the 5f bands of protactinium, so the real states at the Fermi level may be quite different."], "structure": {"cell": {"a": 4.127, "c": 8.051}, "sites": [["Ac", "1a", 0, 0, 0], ["Pa", "1b", 0, 0, 0.5], ["Ni", "2d", "1/3", "2/3", 0.2911], ["Si", "2d", "1/3", "2/3", 0.7201]], "relaxed_in": "r²SCAN", "starting_structure": "a calculated one from the Alexandria database"}, "values": {"unscreened_plasma_energy_of_free_electrons_eV": 1.78, "polarisation_of_plasmon_and_onset": "none, as they are those of the mean ε", "lowest_plasmon_eV": 14.28, "interband_onset_eV": null, "reflectance_percent": {"450 nm": 43, "550 nm": 51, "633 nm": 54, "650 nm": 55}, "permittivity_at_633_nm": {"ε1": 1.2, "ε2": 22}, "dip_in_reflectance": {"wavelength_nm": 430, "reflectance_percent": 42}, "interband_ε2": {"0.5 eV": 52, "0.75 eV": 36, "1 eV": 30, "1.25 eV": 23, "1.5 eV": 22, "2 eV": 21, "3 eV": 12, "5 eV": 8.5}, "colour_CIELAB": {"L*": 77, "a*": 0, "b*": 7, "C*": 7}, "sunlight_absorbed_by_an_opaque_piece_percent": 48, "daylight_through_a_10_nm_film_percent": 25, "width_of_hyperbolic_range_eV": 0.0, "absorption_of_a_small_sphere_in_water_um2_per_um3": {"400 to 700 nm": 16, "700 to 1350 nm": 5.0}, "mean_interband_ε2_from_800_to_2500_nm": 31}, "ground_state": {"method": "r²SCAN", "program": "dft", "energy_above_hull_meV_per_atom": 8, "magnetic_order": "none"}, "notes_on_the_results": {"notes": ["The free electrons' plasma energy is 1.78 eV (1.7 across c and 1.9 along c). The mean ε₁ first rises through zero at 0.14 eV, but with an ε₂ of 158 that is too damped to count as a plasmon. The lowest zero that is sharp, or has little loss, is the plasmon at 14.28 eV.", "The mean ε₂ of the transitions between bands is already over 1 at 0.3 eV, the lowest energy that is looked at, so no onset is given. A clear window, in which it stays under 1 just above the plasmon, is looked for only where the plasmon lies under 5 eV.", "At 633 nm, depending on the polarisation, it reflects 57% across c and 49% along c, a contrast of 7 points by the unrounded values.", "The absorption of a small sphere of it in water has no strong, clear peak between 0.5 and 5 eV, but rises to 51 μm² per μm³ by 5 eV. The sphere's plasmon needs ε₁ near −3.5 and a small ε₂.", "From 0.50 eV to 1.26 eV, ε₁ is negative for one polarisation and positive for another, and that is the widest of several such stretches. But to count as hyperbolic it has to be larger in size than ε₂ in both, and no such range is 0.05 eV wide. Within that stretch it comes nearest at 1.04 eV, where ε is 12 + 29i across c and −8.6 + 25i along c."]}, "run_times": {"this_property": ["r²SCAN single point with independent-particle optics (6 atoms, 576 k-points, 69 empty bands, k·p interpolation between the k-points): 31 min on 4 vCPUs (Intel Xeon)."]}}